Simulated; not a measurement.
{"formula": "Ga2GeSe", "space_group": "I-42d", "property": "point defect", "of": {"defect": "N on Se's site"}, "method": {"name": "HSE06 supercell at one k-point, with the atoms held where r²SCAN left them after a search in PBEsol, and corrected for its size", "program": "VASP 6.6.1, with our DFT code for the band gap and the permittivities, and pydefect 0.10.1 for the correction", "known_error": "Only two deep acceptors' levels were checked, which were 0.06 and 0.13 eV deeper than measured."}, "notes": ["Charges from +1 to −1 were calculated, in a supercell of 48 atoms whose images lie 10.7 Å apart. There, at one mean-value k-point, away from Γ, VASP relaxed eight defect structures with PBEsol, and then, with r²SCAN, the best at each charge that the defect held. A relaxation stops, often at its first step in the second functional, once it is predicted to gain under 4 meV more in the first or 8 meV in the second, and that gain is counted. One that runs out of steps may have up to 50 meV left. The size correction (after Kumagai and Oba) uses a static permittivity of 15.5 to 16.4 by axis.", "Only the nearest neighbours are listed, so longer bonds may be left out.", "A shallow level's depth isn't the hybrid's own, since the model takes its mass and permittivity from the study in r²SCAN."], "caution": "Some of these results are doubtful; see the notes after them.", "structure": {"cell": {"a": 5.728, "c": 11.579}, "sites": [["Ga", "8d", 0.2283, 0.25, 0.125], ["Ge", "4a", 0, 0, 0], ["Se", "4b", 0, 0, 0.5]], "relaxed_in": "r²SCAN", "starting_structure": "a calculated one from the Alexandria database"}, "values": {"host_band_gap_eV": 1.2, "stable_charges": [0, -1], "transition_levels": [{"charges": "0/-1", "above_valence_band_eV": 0.03, "below_conduction_band_eV": 1.17, "kind": "shallow acceptor"}]}, "ground_state": {"method": "r²SCAN", "program": "our DFT code", "energy_above_hull_meV_per_atom": 0, "magnetic_order": "none"}, "notes_on_the_results": {"notes": ["VASP then ran HSE06 on two of the defect's structures and on the perfect cell, with the atoms held. Those are the states that were stable in r²SCAN or might become so, and the hybrid hasn't tested any other charge. The valence-band top is the perfect cell's highest level, moved by r²SCAN's step from its k-point to the true top, and the gap of 1.2 eV is HSE06's by our DFT code.", "As the Fermi level rises through the gap, the defect's charge goes from 0 to −1. (0/−1) is shallow: no deeper state of its hole was found, and a hydrogen-like model with a calculated band mass of 0.55 free-electron masses binds it by roughly 0.03 eV. No positive state was found to be stable in the gap.", "Counting from the valence-band top, the study from r²SCAN's energies, in the same gap, has (0/−1) shallow, about 0.03 eV from the valence-band top by a hydrogen-like model.", "At a charge of −1, it has 4 Ga at 2.07 Å, where Se had 4 Ga at 2.56 Å.", "In HSE06 some of the charge is in a band at a charge of 0, so that state is left out.", "These further numbers aren't settled. A state at a charge of 0 isn't counted, since some of the charge is in a band. If it is counted, then by HSE06's own states, at 0 and −1, (0/−1) lies 0.14 eV above the valence-band top. The energy of so spread a hole depends on the cell. At its one k-point, the perfect crystal's highest filled level lies 0.16 eV below the valence-band top, and the hole gains up to 0.11 eV by exchange with itself.", "The remaining notes are on the crystal's structure and ground state.", "At its size, the gap in r²SCAN is typically 20 to 40% too narrow, by our tests, and can be under half the real one."]}, "run_times": {"this_property": ["Our DFT code, r²SCAN single point (8 atoms, 75 k-points): 15 s on 4 vCPUs (Intel Xeon).", "Our DFT code, HSE06 single point with band energies (8 atoms, 75 k-points, bands at 1 k-point): 26 s on 16 vCPUs (AMD EPYC).", "Our DFT code, r²SCAN single point with band energies (8 atoms, 5×5×5 k-mesh, bands at 4 k-points): 10 s on 4 vCPUs (AMD EPYC).", "Our DFT code, r²SCAN DFPT Γ-point phonons, permittivity and Born charges with their ground state (8 atoms, 147 k-points, further k-points of its own for the field's response): 79 s on 16 vCPUs (AMD EPYC).", "pydefect, finite-size charge corrections, 8 runs: 2 to 4 s each on 4 vCPUs, summing to 21 s.", "Its runs, timed or not, include those on the perfect crystal, and the semilocal search for the defect's structures."]}}